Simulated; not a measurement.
{"formula": "Ti3NiRhIrGa3", "space_group": "P-6", "property": "relaxed structure and formation energy", "method": {"name": "r²SCAN", "program": "dft", "known_error": "On alloys and other crystals with few anions or none in our tests, it missed measured formation enthalpies by 0.05 eV per atom and volumes by 1.5% on average. Its competing phases and elements may have used any of our builds. Put on one zero, their energies agreed within 0.13 meV per atom in nine of ten, but about one magnetic run in fifty ended in another state."}, "notes": ["A learned potential took the relaxation's first steps, and DFT finished it. No distortion of lower symmetry was looked for, except any that an order of spins or orbitals brings, so the crystal may be unstable against one.", "The values with spin–orbit coupling rest on a further run, with no atom moved. All the others leave it out.", "The hull is built from a list of measured and predicted phases of these elements, in the same method. Most of those were relaxed by a learned potential and then loosely by DFT, which in a few left the potential's cell as it was.", "In our tests the cohesive energies of 22 transition metals missed by 0.4 eV per atom on average, and a compound carries its elements' errors in proportion.", "The states at the Fermi level are averaged over about 0.1 eV.", "Our list of phases has no other structure of this formula, so none was compared."], "values": {"formation_energy_eV_per_atom": -0.775, "energy_above_hull_meV_per_atom": 0, "cohesive_energy_eV_per_atom": 5.2, "band_gap_eV": 0.0, "states_at_fermi_level_per_eV_per_atom": 0.19, "unenhanced_sommerfeld_coefficient_mJ_per_K2_per_mol_of_atoms": 0.45, "density_g_per_cm3": 9.0, "volume_Å3_per_atom": 14.49, "magnetic_order": "none", "formation_energy_with_spin_orbit_eV_per_atom": -0.774, "band_gap_with_spin_orbit_eV": 0.0, "states_at_fermi_level_with_spin_orbit_per_eV_per_atom": 0.2, "dimensions_of_bonding": 3, "is_polar": false, "nearest_neighbours_Å": {"Ni–Ga": 2.43, "Rh–Ga": 2.6, "Ir–Ga": 2.63, "Ti–Ir": 2.66}, "neighbours": {"Ti": "2 Ir at 2.66 Å, 2 Rh at 2.67 Å, 1 Ni at 2.73 Å, 6 Ga (2 at 2.84, 2 at 2.86 and 2 at 2.87 Å) and 2 Ti at 3.00 Å", "Ni": "6 Ga at 2.43 Å and 3 Ti at 2.73 Å", "Rh": "3 Ga at 2.60 Å, 6 Ti at 2.67 Å and 2 Rh at 3.00 Å", "Ir": "3 Ga at 2.63 Å, 6 Ti at 2.66 Å and 2 Ir at 3.00 Å", "Ga": "2 Ni at 2.43 Å, 1 Rh at 2.60 Å, 1 Ir at 2.63 Å, 6 Ti (2 at 2.84, 2 at 2.86 and 2 at 2.87 Å) and 2 Ga at 3.00 Å"}, "shortest_distances_of_other_pairs_Å": {"Ni–Ni": 3.0}, "lowest_mixture_of_other_formulas": [{"formula": "Ti3NiIr2Ga3", "space_group": "P-62m", "share_of_atoms": 0.5, "formation_energy_eV_per_atom": -0.806, "structure_is_from": "OQMD"}, {"formula": "Ti3NiRh2Ga3", "space_group": "P-62m", "share_of_atoms": 0.5, "formation_energy_eV_per_atom": -0.743, "structure_is_from": "OQMD"}], "energy_above_that_mixture_meV_per_atom": 0}, "structure": {"cell": {"a": 7.082, "c": 3.002}, "sites": [["Ti", "3j", 0.3852, 0.0008, 0], ["Ni", "1a", 0, 0, 0], ["Rh", "1d", "1/3", "2/3", 0.5], ["Ir", "1f", "2/3", "1/3", 0.5], ["Ga", "3k", 0.0025, 0.7311, 0.5]], "relaxed_in": "r²SCAN", "before_relaxation": {"source": "a calculated one from the Open Quantum Materials Database", "space_group": "P-6", "cell": {"a": 7.132, "c": 3.004}, "sites": [["Ti", "3j", 0.3856, 0.0004, 0], ["Ni", "1a", 0, 0, 0], ["Rh", "1d", "1/3", "2/3", 0.5], ["Ir", "1f", "2/3", "1/3", 0.5], ["Ga", "3k", 0.0021, 0.7295, 0.5]]}}, "notes_on_the_results": {"notes": ["The formation energy is relative to ω-Ti (lower in r²SCAN than its usual form), ferromagnetic fcc Ni, fcc Rh, fcc Ir and α-Ga.", "No lower state came from starting with parallel spins."]}, "run_times": {"relaxation_and_ground_state": ["The learned potential PET-OMat, first guess at the structure, which DFT may not use (9 atoms): 8 s on 4 vCPUs (Intel Xeon).", "r²SCAN single point, 5 runs (9 atoms): from 9 s (300 k-points, light settings) to 20 s (784 k-points) on 4 vCPUs (AMD EPYC), summing to 82 s.", "r²SCAN relaxation (9 atoms, 324 k-points, 5 steps): 11 s on 16 vCPUs (AMD EPYC).", "r²SCAN single point with band energies (9 atoms, 468 k-points, bands at 228 k-points): 12 s on 16 vCPUs (AMD EPYC).", "r²SCAN single point with density of states (9 atoms, 160 k-points, 1,280-point k-mesh for the density of states): 21 s on 4 vCPUs (AMD EPYC).", "r²SCAN+SOC single point with density of states (9 atoms, 160 k-points, 1,280-point k-mesh for the density of states): 25 s on 16 vCPUs (AMD EPYC).", "Together these used 20 vCPU-minutes."]}}